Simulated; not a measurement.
{"formula": "KTlSe", "space_group": "P2_1/m", "property": "effective masses", "method": {"name": "r²SCAN+rVV10 without spin–orbit coupling or phonons, as the bare bands' conductivity masses, averaged over each edge's carriers at 300 K", "program": "The DFT code and BoltzTraP2 26.3.1", "known_error": "In our tests against HSE06 with spin–orbit coupling, r²SCAN's mean masses were 8% off for the electrons of 12 semiconductors and 13% off for the holes of nine, which were mostly too light."}, "notes": ["A carrier's mass is the harmonic mean over directions.", "The distance to the next band is the least at one k-point, among the states within 0.1 eV of the edge.", "Spin–orbit coupling on its heavy atoms can change the masses markedly.", "Coordinates of k are in the reciprocal axes of the conventional cell.", "The remaining notes are on the crystal's structure and ground state.", "The gap in r²SCAN+rVV10 is typically 20 to 30% too narrow, by our tests.", "With spin–orbit coupling a gap in r²SCAN+rVV10 is usually too narrow, so it needn't be nearer the real one than the gap without."], "structure": {"cell": {"a": 6.293, "b": 4.579, "c": 7.654, "beta": 113.88}, "sites": [["K", "2e", 0.2113, 0.25, 0.4018], ["Tl", "2e", 0.2161, 0.25, 0.9247], ["Se", "2e", 0.6452, 0.25, 0.2698]], "relaxed_in": "r²SCAN+rVV10", "starting_structure": "a calculated one from the Open Quantum Materials Database"}, "values": {"electron_mass_mₑ": 0.42, "electron_masses_by_direction_mₑ": {"along b": 0.35, "at 17° from [101]": 0.36, "at 4° from [10−1]": 0.7}, "electron_density_of_states_mass_mₑ": 0.81, "effective_density_of_conduction_states_at_300_K_per_cm3": 1.8e+19, "conduction_bottom_at": "near k = (0.16, 0, 0.2)", "distance_to_the_next_conduction_band_eV": 0.83, "hole_mass_mₑ": 1.1, "hole_masses_by_direction_mₑ": {"along b": 0.64, "at 4° from a": 0.97, "at 4° from the normal to the ab plane": 16}, "hole_density_of_states_mass_mₑ": 3.2, "effective_density_of_valence_states_at_300_K_per_cm3": 1.4e+20, "valence_top_at": "near k = (0.02, 0.2, −0.42)", "distance_to_the_next_valence_band_eV": 0.82}, "ground_state": {"method": "r²SCAN+rVV10", "program": "dft", "energy_above_hull_meV_per_atom": 0, "magnetic_order": "none"}, "run_times": {"this_property": ["r²SCAN+rVV10 single point with band energies, 2 runs (6 atoms, 48 k-points): 8 s (bands at 2 k-points) and 20 s (bands at 84 k-points) on 4 vCPUs (Intel Xeon).", "r²SCAN+rVV10 single point with band energies, 4 runs (6 atoms, 48 k-points): from 9 s (bands at 320 k-points) to 17 s (bands at 279 k-points) on 16 vCPUs (Intel Xeon), summing to 46 s.", "BoltzTraP2, band interpolation and Boltzmann transport (6 atoms, 3 bands, 575 irreducible k-points): 8 s on 4 vCPUs (AMD EPYC).", "Together these used 15 vCPU-minutes."]}}